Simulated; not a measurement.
{"series": "Permittivity and gap: perovskite AGaO₃, stress-free", "what_changes": "A", "about": "These values are gathered from the members' own records, and the series may have further members that aren't given here. A pair of members is compared in the methods that have both. The methods disagree on it if two put it in opposite orders, each by more than any stated margin, and it's otherwise too close to tell if one is within that margin. Signs are counted likewise. A percentage is null where the mean size is within the margin. Agreement between methods doesn't show that they're right.", "quantities": [{"quantity": "1000 over the mean static permittivity", "methods_and_checks": ["DFT in VASP at 0 K, in small ordered cells, from structures that the learned potential PET-MAD proposed. Each functional has its own relaxations. A ferroelectric cell's permittivity is that of one frozen domain. So a dopant or strain that makes it more polar can lower it here, and yet raise it at room temperature, by bringing the Curie point nearer. No such permittivity has a check against measurements. Of the checks against measurements that bear on such cells, r²SCAN+rVV10 passed 2 and missed none, as the members' records say."], "members": [{"member": "La", "r²SCAN+rVV10": 37.6, "PBEsol": 37.0, "LDA": 38.6}, {"member": "Nd", "r²SCAN+rVV10": 49.1, "PBEsol": 48.5, "LDA": 50.9}], "agreement": {"margin": 0.5, "all methods": {"on_each_member's_sign": {"agree": 2, "disagree": 0}, "on_each_pair's_order": {"agree": 1, "disagree": 0}}, "PBEsol against r²SCAN+rVV10": {"on_each_member's_sign": {"agree": 2, "disagree": 0}, "on_each_pair's_order": {"agree": 1, "disagree": 0}, "mean_difference": -0.6, "mean_absolute_difference_as_percent_of_the_mean_size": 1.4, "mean_absolute_difference_in_changes_between_members_as_percent_of_their_mean_size": 0.0}, "LDA against r²SCAN+rVV10": {"on_each_member's_sign": {"agree": 2, "disagree": 0}, "on_each_pair's_order": {"agree": 1, "disagree": 0}, "mean_difference": 1.4, "mean_absolute_difference_as_percent_of_the_mean_size": 3.2, "mean_absolute_difference_in_changes_between_members_as_percent_of_their_mean_size": 7.0}}}, {"quantity": "the permittivity between fields of ±1 MV/cm along the most polarisable axis", "methods_and_checks": ["DFT in VASP at 0 K, in small ordered cells, from structures that the learned potential PET-MAD proposed. Each functional has its own relaxations. For such cells it has no check against measurements."], "members": [{"member": "La", "r²SCAN+rVV10": 27.2, "PBEsol": 27.6, "LDA": 26.6}, {"member": "Nd", "r²SCAN+rVV10": 20.6, "PBEsol": 20.9, "LDA": 20.1}], "agreement": {"margin": 0.8, "all methods": {"on_each_member's_sign": {"agree": 2, "disagree": 0}, "on_each_pair's_order": {"agree": 1, "disagree": 0}}, "PBEsol against r²SCAN+rVV10": {"on_each_member's_sign": {"agree": 2, "disagree": 0}, "on_each_pair's_order": {"agree": 1, "disagree": 0}, "mean_difference": 0.35, "mean_absolute_difference_as_percent_of_the_mean_size": 1.5, "mean_absolute_difference_in_changes_between_members_as_percent_of_their_mean_size": 1.5}, "LDA against r²SCAN+rVV10": {"on_each_member's_sign": {"agree": 2, "disagree": 0}, "on_each_pair's_order": {"agree": 1, "disagree": 0}, "mean_difference": -0.55, "mean_absolute_difference_as_percent_of_the_mean_size": 2.3, "mean_absolute_difference_in_changes_between_members_as_percent_of_their_mean_size": 1.5}}}, {"quantity": "the gap, in eV", "methods_and_checks": ["DFT in VASP at 0 K, in small ordered cells, from structures that the learned potential PET-MAD proposed. Each functional has its own relaxations, but for the hybrids and any G₀W₀, which are on the r²SCAN+rVV10 structures. Of the checks against measurements that bear on such cells, HSE06 passed 1 and missed none, as the members' records say."], "members": [{"member": "La", "r²SCAN+rVV10": 4.38, "PBEsol": 3.65, "LDA": 3.92, "HSE06": 5.5, "dielectric-dependent hybrid": 5.69}, {"member": "Nd", "r²SCAN+rVV10": 4.57, "PBEsol": 3.77, "LDA": 4.08, "HSE06": 5.69, "dielectric-dependent hybrid": 5.97}], "agreement": {"margin": 0.02, "all methods": {"on_each_member's_sign": {"agree": 2, "disagree": 0}, "on_each_pair's_order": {"agree": 1, "disagree": 0}}, "PBEsol against r²SCAN+rVV10": {"on_each_member's_sign": {"agree": 2, "disagree": 0}, "on_each_pair's_order": {"agree": 1, "disagree": 0}, "mean_difference": -0.765, "mean_absolute_difference_as_percent_of_the_mean_size": 17.1, "mean_absolute_difference_in_changes_between_members_as_percent_of_their_mean_size": 36.8}, "LDA against r²SCAN+rVV10": {"on_each_member's_sign": {"agree": 2, "disagree": 0}, "on_each_pair's_order": {"agree": 1, "disagree": 0}, "mean_difference": -0.475, "mean_absolute_difference_as_percent_of_the_mean_size": 10.6, "mean_absolute_difference_in_changes_between_members_as_percent_of_their_mean_size": 15.8}, "HSE06 against r²SCAN+rVV10": {"on_each_member's_sign": {"agree": 2, "disagree": 0}, "on_each_pair's_order": {"agree": 1, "disagree": 0}, "mean_difference": 1.12, "mean_absolute_difference_as_percent_of_the_mean_size": 25.0, "mean_absolute_difference_in_changes_between_members_as_percent_of_their_mean_size": 0.0}, "dielectric-dependent hybrid against r²SCAN+rVV10": {"on_each_member's_sign": {"agree": 2, "disagree": 0}, "on_each_pair's_order": {"agree": 1, "disagree": 0}, "mean_difference": 1.35, "mean_absolute_difference_as_percent_of_the_mean_size": 30.3, "mean_absolute_difference_in_changes_between_members_as_percent_of_their_mean_size": 47.4}}}]}